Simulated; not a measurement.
{"formula": "Sr3Au4Zn2", "space_group": "C2/m", "property": "optical response and colour of a metal", "method": {"name": "r²SCAN", "program": "dft", "known_error": "In our tests on 21 metals, its reflectance near 633 nm missed the measured one by 4 percentage points in the median, but by 19 to 28 in copper, TiN and AuAl₂, and in an earlier test by 38 in VN."}, "notes": ["The spectrum is that of independent particles, without local fields or spin–orbit coupling. The free electrons' damping isn't calculated, but taken as 0.1 eV. The transitions between bands are smeared by 0.1 eV, and their lifetimes, which would smooth peaks and dips, are left out.", "A reflectance is a flat surface's at normal incidence, and the colour is that of its mirror reflection in daylight. They and ε are means over polarisations. The film is free-standing and has that mean ε, and the sunlight is AM1.5G. The sphere is far smaller than the wavelength, and a value for a range is a mean over photon energy. The dip is the lowest clear local minimum from 390 to 750 nm, and its place is only rough.", "r²SCAN puts the filled d bands of Au too high, so any transitions from them begin too low, in a true metal by some tenths of an eV.", "The lowest plasmon is taken as the first energy at which ε₁ rises through zero with an ε₂ under 2, or under 5 if that zero is sharp. The strongest peak of energy loss can lie far higher."], "structure": {"cell": {"a": 11.284, "b": 4.622, "c": 9.022, "beta": 110.29}, "sites": [["Sr", "2a", 0, 0, 0], ["Sr", "4i", 0.3629, 0, 0.31], ["Au", "4i", 0.0971, 0, 0.4156], ["Au", "4i", 0.2818, 0, 0.9258], ["Zn", "4i", 0.3359, 0, 0.6666]], "relaxed_in": "r²SCAN", "starting_structure": "a calculated one from the Alexandria database"}, "values": {"unscreened_plasma_energy_of_free_electrons_eV": 4.3, "least_unscreened_plasma_energy_over_polarisations_eV": 3.39, "polarisation_of_plasmon_and_onset": "in the direction in which the crystal conducts best", "lowest_plasmon_eV": 7.27, "interband_onset_eV": null, "reflectance_percent": {"450 nm": 55, "550 nm": 55, "633 nm": 55, "650 nm": 55}, "permittivity_at_633_nm": {"ε1": -5.8, "ε2": 12}, "dip_in_reflectance": {"wavelength_nm": 480, "reflectance_percent": 51}, "interband_ε2": {"0.5 eV": 68, "0.75 eV": 38, "1 eV": 23, "1.25 eV": 16, "1.5 eV": 14, "2 eV": 12, "3 eV": 6.0, "5 eV": 5.3}, "plasmonic_quality_−ε1/ε2_at_633_nm": 0.46, "colour_CIELAB": {"L*": 79, "a*": 1, "b*": 0, "C*": 1}, "sunlight_absorbed_by_an_opaque_piece_percent": 37, "daylight_through_a_10_nm_film_percent": 37, "width_of_hyperbolic_range_eV": 0.0, "absorption_of_a_small_sphere_in_water_um2_per_um3": {"400 to 700 nm": 26, "700 to 1350 nm": 7.6}, "mean_interband_ε2_from_800_to_2500_nm": 28}, "ground_state": {"method": "r²SCAN", "program": "dft", "energy_above_hull_meV_per_atom": 0, "magnetic_order": "none"}, "notes_on_the_results": {"notes": ["The free electrons' plasma energy is 4.30 eV (5.1 along b, 4.2 at 11° from c and 3.4 at 31° from a). The plasmon is given for light polarised in the direction in which the crystal conducts best. That polarisation's ε₁ first rises through zero at 4.20 eV, but with an ε₂ of 3.3 that is too damped to count as a plasmon. With such a loss a zero counts only if its width is under a fifth of its energy, and this one's width is 1.35 eV. The lowest zero that is sharp, or has little loss, is the plasmon at 7.27 eV.", "Up to 8 eV, the mean ε₂ of the transitions between bands has a local peak of 5.4 at 4.9 eV. For light polarised in the direction in which the crystal conducts best, the ε₂ of the transitions between bands is already over 1 at 0.3 eV, the lowest energy that is looked at, so no onset is given. A clear window, in which it stays under 1 just above the plasmon, is looked for only where the plasmon lies under 5 eV.", "At 633 nm, by axis, ε is −9.0 + 16i at 20° from c, −7.6 + 14i along b and −0.78 + 7.6i at 41° from a. Depending on the polarisation, the reflectance runs from 40 to 64%, a contrast of 24 points.", "Between 0.5 and 5 eV, a small sphere of it in water absorbs with its most prominent peak at 3.72 eV, where its cross-section for each volume is 79 μm² per μm³ and ε is −1.6 + 2.9i for the polarisation that absorbs most. The sphere's plasmon needs ε₁ near −3.5 and a small ε₂.", "From 4.77 eV to 5.57 eV, ε₁ is negative for one polarisation and positive for another, and that is the widest of several such stretches. But to count as hyperbolic it has to be larger in size than ε₂ in both, and no such range is 0.05 eV wide. Within that stretch it comes nearest at 5.17 eV, where ε is −0.86 + 5.7i along b and 0.77 + 5.3i at 55° from a."]}, "run_times": {"this_property": ["r²SCAN single point with independent-particle optics (9 atoms, 288 k-points, 144-point k-mesh for the optics, 143 bands, k·p interpolation between the k-points): 2.6 min on 4 vCPUs (AMD EPYC)."]}}